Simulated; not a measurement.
{"formula": "YPt7Sn2P2", "space_group": "I4/mmm", "property": "electric field gradients and quadrupole couplings", "method": {"name": "r²SCAN", "program": "dft", "known_error": "In our tests on 74 crystals, 83 quadrupole couplings of various elements lay typically 10% from the measured ones, and within 25% four times in five, though small ones can be far off."}, "notes": ["The gradients are for atoms at rest. Vzz is the tensor's principal value of largest size. A site's number counts its element's sites in the structure's order.", "Spin–orbit coupling is left out, which can move the gradients at and beside Pt and Sn. In our tests it moved some heavy elements' by next to nothing, and Bi's in Bi₂Se₃ by over half."], "caution": "Some of these results are doubtful; see the notes after them.", "values": {"sites": {"Y": {"Vzz_1e21_V_per_m2": -1.61, "asymmetry": 0.0}, "Pt1": {"Vzz_1e21_V_per_m2": null}, "Pt2": {"Vzz_1e21_V_per_m2": null}, "Pt3": {"Vzz_1e21_V_per_m2": null}, "Sn": {"Vzz_1e21_V_per_m2": -4.46, "asymmetry": 0.0}, "P": {"Vzz_1e21_V_per_m2": -3.3, "asymmetry": 0.0, "Vzz_axis": "along c (towards a neighbouring Pt)"}}}, "structure": {"cell": {"a": 3.912, "c": 29.921}, "sites": [["Y", "2a", 0, 0, 0], ["Pt", "2b", 0, 0, 0.5], ["Pt", "4e", 0, 0, 0.3054], ["Pt", "8g", 0, 0.5, 0.0742], ["Sn", "4e", 0, 0, 0.213], ["P", "4e", 0, 0, 0.3819]], "relaxed_in": "r²SCAN", "starting_structure": "a calculated one from the Alexandria database"}, "ground_state": {"method": "r²SCAN", "program": "dft", "energy_above_hull_meV_per_atom": 70, "magnetic_order": "none"}, "notes_on_the_results": {"notes": ["In 10²¹ V/m², Vzz comes out as −20.1 (asymmetry 0.00) at Pt1, −28.1 (asymmetry 0.00) at Pt2 and +9.03 (asymmetry 0.11) at Pt3. That isn't given as a value, since it's what is left of large parts that cancel, on which our codes have disagreed.", "By Löwdin's projections, P's p orbital along the axis of Vzz holds 1.20 electrons, and the two across it 1.12 each on average. These counts move charge from anions to cations, so they compare only between sites with like neighbours, and to about 0.03 electron. In our tests an imbalance of under 0.2 electron followed the gradient poorly.", "At Y and Sn, a coarser mesh of k-points may change the gradient by up to a quarter, or by 0.04 × 10²¹ V/m² where it is small."]}, "run_times": {"this_property": ["r²SCAN single point with electric field gradients (12 atoms, 1,024 k-points): 14 s on 16 vCPUs (AMD EPYC).", "r²SCAN single point with electric field gradients (12 atoms, 400 k-points): 13 s on 4 vCPUs (AMD EPYC).", "r²SCAN single point (12 atoms, 400 k-points): 33 s on 4 vCPUs (AMD EPYC).", "Together these used 6.8 vCPU-minutes."]}}